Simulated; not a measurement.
{"formula": "NaRhZrO4", "space_group": "Imma", "property": "point defect", "of": {"defect": "Zr vacancy"}, "method": {"name": "r²SCAN supercell at one k-point, searched from several starting structures in PBEsol, corrected for its size, and set against HSE06's band edges", "program": "VASP 6.6.1, with our DFT code for the band edges and the permittivity, and pydefect 0.10.1 for the correction"}, "notes": ["Charges from +2 to −4 were calculated, in a supercell of 84 atoms whose images lie 10.7 Å apart. There, at one mean-value k-point, away from Γ, VASP relaxed 47 defect structures with PBEsol, and then, with r²SCAN, the best at each charge that the defect held. A relaxation stops, often at its first step in the second functional, once it is predicted to gain under 4 meV more in the first or 8 meV in the second, and that gain is counted. One that runs out of steps may have up to 50 meV left. The size correction (after Kumagai and Oba) uses a static permittivity of 17 to 20 by axis.", "At a charge of −2 or above, the vacancy's holes can bond the anions around it in many ways. So further starting structures brought those anions together, or moved one towards the empty site. The most promising new structures, if any, were also relaxed in r²SCAN, and count where it finds them clearly lower. A still lower one isn't ruled out. This method has missed carriers that trap themselves on low-spin Co in its oxides, so it may miss one on Rh here, and a level near a band edge may in truth be deeper.", "The remaining notes are on the crystal's structure and ground state.", "In our tests on compounds of Rh, Ir, Pd, Pt or Au with oxygen or a halogen, the gap in r²SCAN was typically 30 to 50% narrower than HSE06's, which may itself be too wide."], "caution": "Some of these results are doubtful; see the notes after them.", "values": {"host_band_gap_eV": 3.08, "stable_charges": null, "transition_levels": [{"charges": "-1/-2", "above_valence_band_eV": null, "below_conduction_band_eV": null}, {"charges": "-2/-3", "above_valence_band_eV": 1.94, "below_conduction_band_eV": 1.14}, {"charges": "-3/-4", "above_valence_band_eV": 2.15, "below_conduction_band_eV": 0.93}], "formation_energy_with_fermi_level_at_valence_band_top_eV": {"-1": null, "-2": 4.22, "-3": 6.16, "-4": 8.32}, "formation_energy_with_fermi_level_in_mid_gap_eV": 1.14, "growth_for_these_energies": {"favours_the_defect": "most", "chemical_potentials_from_elements_at_0_K_eV": {"Zr": -9.03}, "in_equilibrium_with": ["the phases into which the crystal would decompose, in its place", "O₂ gas at 1000 K and 1 bar", "solid ZrO₂ from the Materials Project"]}, "opposite_growth": {"chemical_potentials_from_elements_at_0_K_eV": {"Zr": -7.77}, "in_equilibrium_with": ["the phases into which the crystal would decompose, in its place", "elemental Rh", "solid ZrO₂ from the Materials Project", "solid NaRhO₂ from the Materials Project", "solid Na₂ZrO₃ from the Materials Project"], "adds_to_formation_energy_eV": 1.26}, "unpaired_electrons": {"-1": 3, "-2": 2, "-3": 1, "-4": 0}, "capture_of_a_carrier": {"charge_before": -3, "captures": "hole", "zero_phonon_line_eV": 1.94, "relaxation_energy_eV": 0.49, "mean_phonon_energy_meV": 54, "huang_rhys_factor": 9.1, "classical_barrier_to_nonradiative_capture_eV": 1.06, "emission_peak_if_radiative_eV": 1.45, "emission_width_at_300_K_eV": 0.43}}, "structure": {"cell": {"a": 6.469, "b": 6.528, "c": 8.451}, "sites": [["Na", "4e", 0, 0.25, 0.6178], ["Rh", "4c", 0.25, 0.25, 0.25], ["Zr", "4a", 0, 0, 0], ["O", "8h", 0, 0.0485, 0.2469], ["O", "8i", 0.2067, 0.25, 0.0043]], "relaxed_in": "r²SCAN", "starting_structure": "a calculated one from the Alexandria database"}, "ground_state": {"method": "r²SCAN", "program": "our DFT code", "energy_above_hull_meV_per_atom": 107, "magnetic_order": "none"}, "notes_on_the_results": {"notes": ["Aligned by the mean electrostatic potential, HSE06's valence-band top lies 1.02 eV below r²SCAN's, and its conduction-band bottom 0.56 eV above r²SCAN's, whose gap is 1.50 eV with the supercell's settings. Unless it is said below, a deep level stays put while those edges move, so its depth changes by that edge's shift.", "It isn't clear whether one of its orbitals shifts with a band edge from r²SCAN to HSE06, which leaves its donor level and its acceptor level unsettled.", "At a charge of −4, its 6 nearest O (at first 2.11 Å away) move about 0.35 Å outwards. At a charge of −3, with one unpaired electron and 87% of the atoms' spin on two O and four Rh, its 6 nearest O (at first 2.11 Å away) move about 0.35 Å outwards. At a charge of −2, with two unpaired electrons and 88% of the atoms' spin on four Rh and two O, its 6 nearest O (at first 2.11 Å away) move about 0.3 Å outwards. At a charge of 0, its 6 nearest O (at first 2.11 Å away) move about 0.35 Å outwards.", "These energies put the crystal 107 meV per atom above its competing phases of other formulas, so it is taken as level with them, which narrows the chemical potentials' range or fixes them.", "At a charge of −3 the defect can capture a hole from the valence-band top, which frees 1.94 eV. The atoms then move, by 2.2 amu^½ Å in mass-weighted distance, and give 0.49 eV to phonons, so the emission peaks at 1.45 eV. Of that relaxation, 0.30 eV is the correction for the cell's size, mostly for the ions' polarisation beyond it. The motion and its forces are only those within the cell. By the forces that set off that motion, the phonons' mean energy is 54 meV, and so the Huang–Rhys factor is 9.1. That makes the band 0.38 eV wide at half its height in the cold, and 0.43 eV at 300 K. The two states' parabolas cross 1.1 eV up, which is the classical barrier to capture without light. Any error in HSE06's gap passes into these energies. Stiff modes rule the phonons' mean energy, so the Huang–Rhys factor is a lower bound. The hole is taken from its band's edge, though by this method it first traps itself in this crystal, by 0.28 eV, which would lower the zero-phonon line by as much. In our tests in GaN, this method's emission peaks were 0.15 to 0.9 eV too low.", "The charge −1 misses being stable by 0.83 eV. But its hole is taken to move with the valence-band top from r²SCAN to HSE06, which adds 1.02 eV, while those at 0 aren't, in much the same structure. So it may be stable, and its energy and levels aren't settled. With the Fermi level at the conduction-band bottom, Rh on Zr's site and a distant vacancy of Rh together cost 3.3 eV less, so there this vacancy may turn into such a pair. Whether a charge more positive than −1 is stable isn't known, since that turns on an energy that this method can't give.", "These numbers aren't settled, and are only for information. The charges that came out stable are 0, −2, −3 and −4. With the Fermi level at the valence-band top, the formation energy came out at 2.42 eV at a charge of 0 and 4.15 eV at −1. Counted from the valence-band top, the runs put the level (0/−2) at 0.90 eV.", "O₂ is taken as no richer than at 1000 K and 1 bar, and all else is at 0 K. With the Fermi level less than 1.03 eV below the conduction-band bottom its energy is below zero, so it would form until it had pushed the Fermi level back. No growth is in equilibrium with so unstable a crystal. Its own atoms' chemical potentials are on average 0.11 eV higher than those that are used, and one element's may be many times that, which would shift the formation energies, but not the levels.", "The size correction reaches 2.8 eV, so the energy at a charge of −3 and −4 is less sure. By this method, the last electron at a charge of −4 is bound hardly more deeply, if at all, than one that traps itself in the perfect crystal, which gains at least 0.78 eV with its self-interaction avoided. So it may belong or pass to the host, and that charge may not be stable. The charge −3 is stable by only 0.11 eV, which is within this method's error, so it may not be stable at all. Its structure at a charge of −1 isn't described here, and may differ by bonds that are broken or made. Each charge's spin was chosen at a k-point that splits degenerate levels, and in PBEsol unless another came close there, so a higher one may be the true one. In such a compound of Rh, HSE06's gap may be too wide as well as too narrow, and the levels' depths err with it. The edges' error also passes into the formation energies of charged states, and of those with a shallow or localised carrier."], "on_the_method": {"known_error": "This sort of defect wasn't checked systematically, but donors' levels deeper than 0.1 eV were 0.4 eV from measured ones on average, and anion vacancies' 0.6 eV; formation energies were 0.5 eV off for Schottky and Frenkel pairs, nearly all in halides, and a like calculation of neutral oxygen vacancies was 0.8 eV off."}}, "run_times": {"this_property": ["Our DFT code, r²SCAN single point (14 atoms, 4×4×4 k-mesh): 6 s on 4 vCPUs (Intel Xeon).", "Our DFT code, HSE06 single point with band energies (14 atoms, 4×4×4 k-mesh, bands at 4 k-points): 80 s on 16 vCPUs (Intel Xeon).", "Our DFT code, r²SCAN single point with band energies (14 atoms, 5×5×5 k-mesh, bands at 4 k-points): 10 s on 4 vCPUs (Intel Xeon).", "Our DFT code, r²SCAN DFPT Γ-point phonons, permittivity and Born charges with their ground state (14 atoms, 96 k-points, further k-points of its own for the field's response): 65 s on 16 vCPUs (Intel Xeon).", "pydefect, finite-size charge corrections, 49 runs: 1 to 4 s each on 4 vCPUs, summing to 2.1 min.", "Its runs, timed or not, include those on the perfect crystal, and any on an element, but not those behind its hull of competing phases."]}}